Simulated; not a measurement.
{"formula": "KErO2", "space_group": "R-3m", "property": "point defect", "of": {"defect": "interstitial H"}, "method": {"name": "HSE06 supercell at one k-point, with the atoms held where r²SCAN left them after a search in PBEsol, and corrected for its size", "program": "VASP 6.6.1, with our DFT code for the band gap and the permittivities, and pydefect 0.10.1 for the correction", "known_error": "Hydrogen's levels were 0.09 eV from measured ones on average in eight semiconductors, though in wide gaps it came out deep where a shallow state is also seen."}, "notes": ["Charges from +1 to −1 were calculated, in a supercell of 64 atoms whose images lie 10.0 Å apart. There, at one mean-value k-point, away from Γ, VASP relaxed ten defect structures with PBEsol, and then, with r²SCAN, the best at each charge that the defect held. A relaxation stops, often at its first step in the second functional, once it is predicted to gain under 4 meV more in the first or 8 meV in the second, and that gain is counted. One that runs out of steps may have up to 50 meV left. The size correction (after Kumagai and Oba) uses a static permittivity of 8.4 to 15.4 by axis.", "Only its likeliest places were calculated, so a lower one may have been missed. Only the nearest neighbours are listed, so longer bonds may be left out.", "The remaining notes are on the crystal's structure and ground state.", "Er is calculated as trivalent, with its 4f electrons held in the core, so their moment and levels are left out. Its PAW file is pslibrary's, regenerated with an added f projector that was set by agreement with VASP.", "The gap in r²SCAN is usually too narrow, but the 4f levels that are left out, above all Pr's and Tb's, can really lie inside a wide gap, and make the real one narrower still."], "caution": "Some of these results are doubtful; see the notes after them.", "structure": {"cell": {"a": 3.409, "c": 18.545}, "sites": [["K", "3a", 0, 0, 0], ["Er", "3b", 0, 0, 0.5], ["O", "6c", 0, 0, 0.2282]], "relaxed_in": "r²SCAN", "starting_structure": "a calculated one from the Materials Project"}, "values": {"host_band_gap_eV": 5.64, "stable_charges": [1, -1], "transition_levels": [{"charges": "+1/-1", "above_valence_band_eV": 3.77, "below_conduction_band_eV": 1.87}]}, "ground_state": {"method": "r²SCAN", "program": "our DFT code", "energy_above_hull_meV_per_atom": 0, "magnetic_order_without_4f_moments": "none"}, "notes_on_the_results": {"notes": ["VASP then ran HSE06 on three of the defect's structures and on the perfect cell, with the atoms held. Those are the states that were stable in r²SCAN or might become so, and the hybrid hasn't tested any other charge. The valence-band top is the perfect cell's highest level, moved by r²SCAN's step from its k-point to the true top, and the gap of 5.6 eV is HSE06's by our DFT code. The 4f electrons of Er are held in the core, so any band edge, level or trapping that they would bring is left out.", "As the Fermi level rises through the gap, the defect's charge goes from +1 to −1. (+1/−1) lies 3.77 eV above the valence-band top and 1.87 eV below the conduction-band bottom. It takes more than one electron at once (negative U), and there the charge 0 lies 1.24 eV higher.", "Counting from the valence-band top, the study from r²SCAN's energies, in the same gap, has (+1/−1) at 3.65 eV.", "At a charge of +1, it has 1 O at 0.97 Å. At a charge of −1, it has 1 Er at 1.95 Å and 3 K at 2.25 Å.", "HSE06 often makes so wide a gap too narrow, by a few tenths of an eV or, in the widest, by over 2 eV, so levels may lie further from one edge or both than is given, and one just inside the true gap may be missed.", "The remaining notes are on the crystal's structure and ground state.", "Learned potentials relaxed some other structures of this formula and put them higher, and DFT didn't calculate them, so one may still be lower."]}, "run_times": {"this_property": ["Our DFT code, r²SCAN single point (4 atoms, 196 k-points): 5 s on 4 vCPUs (AMD EPYC).", "Our DFT code, HSE06 single point with band energies (4 atoms, 100 k-points, bands at 1 k-point): 14 s on 16 vCPUs (AMD EPYC).", "Our DFT code, r²SCAN single point with band energies (4 atoms, 432 k-points, bands at 4 k-points): 6 s on 4 vCPUs (AMD EPYC).", "Our DFT code, r²SCAN DFPT Γ-point phonons, permittivity and Born charges with their ground state (4 atoms, 196 k-points, 256-point k-mesh for the field's response in a reduced basis, 480-point k-mesh for the sum of the electric susceptibility): 1.8 min on 4 vCPUs (AMD EPYC).", "pydefect, finite-size charge corrections, 12 runs: 2 to 3 s each on 4 vCPUs (AMD EPYC), summing to 29 s.", "Its runs, timed or not, include those on the perfect crystal, and the semilocal search for the defect's structures."]}}